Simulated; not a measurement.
{"formula": "MnAl2", "space_group": "Pnma", "property": "electric field gradients and quadrupole couplings", "method": {"name": "r²SCAN", "program": "dft", "known_error": "In our tests on 74 crystals, none a known magnet or with a U, 83 quadrupole couplings lay typically 10% from the measured ones, but small ones can be far off, and in four salts with nearly degenerate d orbitals Fe's Mössbauer splittings were mostly 1.6 to 3 times too large."}, "notes": ["The gradients are for atoms at rest. Vzz is the tensor's principal value of largest size. A coupling is the size of eQVzz/h, for the isotope's tabulated quadrupole moment Q (Stone, IAEA, INDC(NDS)-0833, 2021). A site's number counts its element's sites in the structure's order.", "The gradients are those of the magnetic state, whose order, uneven filling of the orbitals or slight distortion can give a site a gradient or an asymmetry that the structure's symmetry forbids. Where it makes a site's atoms differ, the largest is given. An NQR line leaves out the hyperfine field of that order, which would split it.", "The remaining notes are on the crystal's structure and ground state.", "A non-collinear magnetic order, of which none was calculated, may be lower.", "r²SCAN can give a metal moments that are too large, or that the real one lacks, and can choose the wrong order."], "caution": "Some of these results are doubtful; see the notes after them.", "structure": {"cell": {"a": 5.36, "b": 3.859, "c": 8.222}, "sites": [["Mn", "4c", 0.1446, 0.25, 0.1027], ["Al", "4c", 0.1115, 0.25, 0.7678], ["Al", "4c", 0.1415, 0.25, 0.4285]], "relaxed_in": "r²SCAN", "starting_structure": "a calculated one from the Alexandria database"}, "values": {"sites": {"Mn": {"Vzz_1e21_V_per_m2": -1.83, "asymmetry": 0.14, "isotope": "55Mn", "quadrupole_coupling_size_MHz": 14.6, "highest_NQR_line_MHz": 4.36}, "Al1": {"Vzz_1e21_V_per_m2": 1.86, "asymmetry": 0.0, "Vzz_axis": "at 88° to its shortest bond (to Mn)", "isotope": "27Al", "quadrupole_coupling_size_MHz": 6.6, "highest_NQR_line_MHz": 1.98}, "Al2": {"Vzz_1e21_V_per_m2": -0.78, "asymmetry": 0.15, "Vzz_axis": "towards a neighbouring Mn", "isotope": "27Al", "quadrupole_coupling_size_MHz": 2.75, "highest_NQR_line_MHz": 0.822}}}, "ground_state": {"method": "r²SCAN", "program": "dft", "energy_above_hull_meV_per_atom": 9, "magnetic_order": "antiferromagnetic"}, "notes_on_the_results": {"notes": ["By Löwdin's projections, Al1's p orbital along the axis of Vzz holds 0.69 electrons, and the two across it 0.84 each on average; Al2's p orbital along the axis of Vzz holds 0.87 electrons, and the two across it 0.76 each on average. These counts move charge from anions to cations, so they compare only between sites with like neighbours, and to about 0.03 electron. In our tests an imbalance of under 0.2 electron followed the gradient poorly.", "At Mn, a coarser mesh of k-points may change the gradient by up to a quarter, or by 0.04 × 10²¹ V/m² where it is small.", "The remaining notes are on the crystal's structure and ground state.", "Against the structure on which the magnetic orders were first compared, the lowest one's relaxation strains the crystal by up to 2.3% and shifts atoms by up to 0.12 Å."]}, "run_times": {"this_property": ["r²SCAN single point with electric field gradients, 2 runs (12 atoms, spin-polarised): 23 s (528 k-points) and 71 s (1,056 k-points) on 16 vCPUs.", "r²SCAN single point (12 atoms, 540 k-points, spin-polarised): 38 s on 16 vCPUs (AMD EPYC).", "Together these used 35 vCPU-minutes."]}}